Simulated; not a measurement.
{"formula": "Na3TiIr3S8", "space_group": "R-3m", "property": "relaxed structure and formation energy", "method": {"name": "r²SCAN", "program": "dft", "known_error": "On compounds other than oxides and halides in our tests, it missed measured formation enthalpies by 0.06 eV per atom and volumes by 1.6% on average. Its competing phases and elements may have used any of our builds. Put on one zero, their energies agreed within 0.13 meV per atom in nine of ten, but about one magnetic run in fifty ended in another state."}, "notes": ["A learned potential took the relaxation's first steps, and DFT finished it. No distortion of lower symmetry was looked for, except any that an order of spins or orbitals brings, so the crystal may be unstable against one.", "The values with spin–orbit coupling rest on a further run, with no atom moved. All the others leave it out.", "The hull is built from a list of measured and predicted phases of these elements, in the same method. Most of those were relaxed by a learned potential and then loosely by DFT, which in a few left the potential's cell as it was.", "In our tests the cohesive energies of 22 transition metals missed by 0.4 eV per atom on average, and a compound carries its elements' errors in proportion.", "A label such as S1 counts that element's sites, in the structure's order.", "Our list of phases has no other structure of this formula, so none was compared."], "caution": "Some of these results are doubtful; see the notes after them.", "structure": {"cell": {"a": 7.112, "c": 19.48}, "sites": [["Na", "9d", 0.5, 0, 0.5], ["Ti", "3a", 0, 0, 0], ["Ir", "9e", 0.5, 0, 0], ["S", "6c", 0, 0, 0.2717], ["S", "18h", 0.1626, 0.8374, 0.6002]], "relaxed_in": "r²SCAN", "before_relaxation": {"source": "a calculated one from the Alexandria database", "space_group": "R-3m", "cell": {"a": 7.163, "c": 19.659}, "sites": [["Na", "9d", 0.5, 0, 0.5], ["Ti", "3a", 0, 0, 0], ["Ir", "9e", 0.5, 0, 0], ["S", "6c", 0, 0, 0.2728], ["S", "18h", 0.1626, 0.8374, 0.6009]]}}, "values": {"formation_energy_eV_per_atom": -0.943, "energy_above_hull_meV_per_atom": 58, "cohesive_energy_eV_per_atom": 4.47, "band_gap_eV": 0.41, "gap_is_direct": true, "least_direct_gap_eV": 0.41, "density_g_per_cm3": 5.55, "volume_Å3_per_atom": 18.96, "magnetic_order": "none", "formation_energy_with_spin_orbit_eV_per_atom": -0.946, "band_gap_with_spin_orbit_eV": 0.4, "least_direct_gap_with_spin_orbit_eV": 0.4, "dimensions_of_bonding": 3, "is_polar": false, "nearest_neighbours_Å": {"Ir–S": 2.38, "Ti–S": 2.47, "Na–S": 2.85}, "neighbours": {"Na": "6 S (4 at 2.85 and 2 at 2.90 Å) [NaS₆ octahedron, angles 76 to 104°]", "Ti": "6 S at 2.47 Å [TiS₆ octahedron, angles 85 to 95°]", "Ir": "6 S (2 at 2.38 and 4 at 2.41 Å) [IrS₆ octahedron, angles 84 to 96°]", "S1": "3 Ir at 2.38 Å and 3 Na at 2.90 Å", "S2": "2 Ir at 2.41 Å, 1 Ti at 2.47 Å and 2 Na at 2.85 Å"}, "shortest_distances_of_other_pairs_Å": {"Na–Na": 3.56, "Ti–Ir": 3.56, "Ir–Ir": 3.56, "Na–Ti": 3.84, "Na–Ir": 3.84}, "lowest_mixture_of_other_formulas": [{"formula": "NaIrS2", "space_group": "P-3m1", "share_of_atoms": 0.681, "formation_energy_eV_per_atom": -0.864, "structure_is_from": "OQMD"}, {"formula": "NaTi3S6", "space_group": "R-3", "share_of_atoms": 0.222, "formation_energy_eV_per_atom": -1.58, "structure_is_by_analogy": true}, {"formula": "NaIr4S8", "space_group": "Cm", "share_of_atoms": 0.096, "formation_energy_eV_per_atom": -0.637, "structure_is_by_analogy": true}], "energy_above_that_mixture_meV_per_atom": 58}, "notes_on_the_results": {"notes": ["With a gap as narrow as this crystal's, r²SCAN can put the wrong valley lowest, as it does in Ge.", "Through its 6 S, Na shares edges with 4 Na, 2 Ti and 4 Ir, and corners with 6 Ir. Through its 6 S, Ti shares edges with 6 Na and 6 Ir. Through its 6 S, Ir shares edges with 4 Na, 2 Ti and 4 Ir, and corners with 6 Na.", "The formation energy is relative to bcc Na, ω-Ti (lower in r²SCAN than its usual form), fcc Ir and orthorhombic S₈.", "No moments survive from a start with parallel spins.", "The band gap is direct, at the zone-boundary point k = (0, 0.5, 1). Here k is in the reciprocal axes of the conventional cell.", "Spin–orbit coupling changes the gap by at most a third, and on average narrows the direct gaps by under a third of the least one, so the bands are taken not to be inverted by it.", "In r²SCAN, a gap as narrow as this crystal's is often half the real one, or less."]}, "run_times": {"relaxation_and_ground_state": ["The learned potential PET-MAD, first guess at the structure, which DFT may not use (15 atoms): 19 s on 4 vCPUs (AMD EPYC).", "r²SCAN single point, 4 runs (15 atoms): from 7 s (50 k-points) to 21 s (50 k-points, spin-polarised) on 4 vCPUs (Intel Xeon), summing to 57 s.", "r²SCAN relaxation (15 atoms, 4×4×4 k-mesh, 6 steps): 21 s on 4 vCPUs (Intel Xeon).", "r²SCAN single point with band energies (15 atoms, 108 k-points, bands at 62 k-points): 10 s on 16 vCPUs (Intel Xeon).", "r²SCAN single point with band energies (15 atoms, 108 k-points, bands at 28 k-points): 17 s on 4 vCPUs (Intel Xeon).", "r²SCAN+SOC single point with band energies, 2 runs (15 atoms, 50 k-points): 9 s (bands at 8 k-points) and 11 s (with a search for the band edges over many further k-points) on 16 vCPUs (Intel Xeon).", "Together these used 16 vCPU-minutes."]}}